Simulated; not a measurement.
{"formula": "K2NbCl6", "space_group": "P4/mnc", "property": "lattice thermal conductivity", "of": {"temperature_K": 300}, "method": {"name": "the phonons' Boltzmann equation with three-phonon, four-phonon and isotope scattering but none by spins, and wave-like tunnelling between branches, on forces from r²SCAN+rVV10", "program": "The DFT code, phono3py 4.13 and FourPhonon 1.3, with our own scripts for the force constants", "known_error": "Our test against measurement left out runs that failed such a check."}, "notes": ["The crystal is taken as perfectly ordered, and any mixing of its elements on one kind of site, as in a solid solution, would usually lower the conductivity, and greatly if their masses differ widely.", "The forces are those of the ferromagnetic state that was calculated, at 0 K. Heat that the spins carry is left out, and so is their scattering of phonons. That scattering would lower the lattice's part, above all where the spins are disordered. In our test at 300 K, MnF₂, MnO and MnTe, and NiO and Fe₂O₃ with a U, came out at 0.7 to 1.4 times their measured conductivities, but Cr₂O₃ at 3.4 times.", "An element's sites are numbered in the order in which the structure lists them.", "Wavevectors q are in the reciprocal axes of the conventional cell.", "The remaining notes are on the crystal's structure and ground state.", "Without a U, the gap in r²SCAN+rVV10 of a compound with moments on an open d shell can be several times too narrow.", "r²SCAN+rVV10 can choose the wrong magnetic order, or give one to a crystal that really has none."], "caution": "Some of these results are doubtful; see the notes after them.", "structure": {"cell": {"a": 6.758, "c": 10.37}, "sites": [["K", "4d", 0, 0.5, 0.25], ["Nb", "2a", 0, 0, 0], ["Cl", "4e", 0, 0, 0.2363], ["Cl", "8h", 0.1974, 0.2962, 0]], "relaxed_in": "r²SCAN+rVV10", "starting_structure": "a calculated one from the Materials Project"}, "values": {"conductivity_W_per_m_K": null}, "ground_state": {"method": "r²SCAN+rVV10", "program": "dft", "energy_above_hull_meV_per_atom": 0, "magnetic_order": "ferromagnetic", "kind_of_order_is_decided_in_this_method": false}, "notes_on_the_results": {"notes": ["The conductivity isn't settled, since the fitted force constants miss the harmonic forces by 5.2%, where the limit is 5%. That is a failure of the fit, which in a magnet or a metal can come of the electrons changing their state as the atoms move.", "Its phonons' widths are on average 19.3% of their frequencies, counting none as over 100%, where we trust this perturbation theory only up to 8%. The solution itself came to 0.37 W/(m K), as a mean over directions. That and the figures below may be far off, and count as no values. In our tests, crystals that were too anharmonic mostly came out at 0.4 to 0.9 times their measured conductivities, but CuI at 4 times. The force constants were fitted to the forces in 66 randomly displaced supercells, without the long-range forces of Born charges, for which the crystal's gap in r²SCAN+rVV10 is too narrow.", "By direction, the solution came to 0.38 W/(m K) in the plane of a and b, and 0.36 along c.", "The heat capacity is 1.49 MJ/(m³ K). In displacements as large as classical thermal motion's, the cubic forces are 25% of the harmonic ones. The strongest bonds set that figure, which says little of a loosely held atom. Over all the modes, most of which carry little heat, the phonons' widths are on average 19.3% of their frequencies. Four-phonon collisions make 24% of the scattering of those that carry the heat.", "Half of the heat is carried by phonons below 33 cm⁻¹, and nine tenths below 311, in a spectrum that reaches 357 and whose widest gap runs from 174 to 211. Half is carried by free paths of over 1.3 nm, in modes that hold 2.1% of the heat capacity. Half is carried by phonons that are faster than 1.4 km/s, and half by those that live longer than 0.88 ps. These medians follow whichever modes still carry the heat, so more scattering can raise them.", "By frequency, in steps of 50 cm⁻¹ from zero, the shares of the heat are 64, 11, 3, 2, 5, 3 and 11%, with 1% above 350. By branch, counted from the lowest at each wavevector, the first 6 carry 23, 12, 5, 3, 16 and 3%, and the other 48 together 38%.", "These are the 8 modes with the largest shares of the heat on this mesh of 405 wavevectors, each with its number of equivalent wavevectors, its frequency, speed and lifetime, and their joint share: branch 5 at q = (1/9, 0, 0), ×4, 20 cm⁻¹, 3.5 km/s, 5.0 ps, 5.5%; branch 5 at q = (1/9, 1/9, 0), ×4, 23 cm⁻¹, 2.9 km/s, 5.6 ps, 3.7%; branch 1 at q = (2/9, 1/9, 0), ×8, 22 cm⁻¹, 2.6 km/s, 2.7 ps, 2.4%; branch 1 at q = (1/9, 0, 0), ×4, 6 cm⁻¹, 1.1 km/s, 20 ps, 2.4%; branch 5 at q = (1/9, 0, 1/5), ×8, 29 cm⁻¹, 2.8 km/s, 1.6 ps, 2.3%; branch 3 at q = (0, 0, 1/5), ×2, 20 cm⁻¹, 3.0 km/s, 4.3 ps, 2.2%; branch 5 at q = (1/9, 1/9, 1/5), ×8, 33 cm⁻¹, 2.6 km/s, 1.8 ps, 1.8%; branch 1 at q = (1/9, 0, 1/5), ×8, 12 cm⁻¹, 1.6 km/s, 3.8 ps, 1.7%. The modes nearest Γ also stand for the longer waves that the mesh misses, so their shares, and those of the lowest frequencies, depend on the mesh. The four-phonon rates are sampled at random, so the lifetime and share of a mode that is scattered mostly that way can be far off.", "It would be 15% higher without four-phonon scattering, 1% higher with one isotope of each element, and the same by relaxation times, which treat every collision as resisting the flow. Tunnelling between modes gives 57% of it, or 0.21 W/(m K), which is left out of the shares of the heat above. Our own correction for the longest sound waves, which phono3py's mesh samples poorly, gives 4% of the conductivity. In grains of 100 nm, whose walls scatter every phonon, it is 0.37 W/(m K), or 100% as much. That includes 0.21 W/(m K) of tunnelling, which was calculated again with the walls' scattering added to the modes' widths. Of the heat in those grains, tunnelling aside, half is carried below 36 cm⁻¹ and nine tenths below 314, and the lowest three branches carry 39%. With tunnelling, the conductivity within such a grain is 0.37 W/(m K) along a, 0.37 along b and 0.36 along c. Tunnelling isn't calculated again for the mean values without four-phonon scattering and with one isotope of each element, but is held at 0.21 W/(m K).", "By the fitted force constants, the lowest optical mode at Γ is 12 cm⁻¹, with 60% of its kinetic energy on Cl (30% on Cl2 and 30% on Cl1) and 40% on K; and the lowest mode of the waves that double the cell, at Z, is 24 cm⁻¹, moving the atoms mostly perpendicular to c, with 48% of its kinetic energy on Cl (30% on Cl2 and 17% on Cl1), 31% on K and 22% on Nb. Under 40 cm⁻¹ the fit can be off by tens of cm⁻¹, and can hide a weak instability. A mode can be low because its atoms are heavy, so these shares needn't show which atom is held most loosely.", "At 300 K its phonons are strongly damped. Heat then also shifts their frequencies, which is left out, and can change the value by a third or more.", "In its harmonic spectrum, by frozen waves, a mode at Γ or on the zone's boundary is too soft, beside the calculation's noise, to be sure of its frequency or that it's real.", "The remaining notes are on the crystal's structure and ground state.", "The magnetic order is undecided, since the lowest states are too close to rank with confidence.", "A distortion to a lower symmetry strains the crystal by up to 0.5% and shifts atoms by up to 0.01 Å, which is averaged out in the structure that is given."]}, "run_times": {"this_property": ["Drawing of randomly displaced supercells: 1 s on 4 vCPUs (Intel Xeon).", "r²SCAN+rVV10 single point, 70 runs (spin-polarised): from 80 s (54 atoms, 12 k-points) to 14 min (90 atoms, 20 k-points) on 16 vCPUs, summing to 4.8 h.", "phono3py and FourPhonon, phonon Boltzmann transport with three-phonon scattering and randomly sampled four-phonon processes, after a fit of force constants to given forces (18 atoms, 405 three-phonon q-points): 2.4 min on 16 vCPUs (AMD EPYC).", "Together these used 77 vCPU-hours."]}}